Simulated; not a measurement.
{"fragment": "Ti(NH2)Cp", "formula": "TiC5H7N", "abbreviations": {"Cp": "cyclopentadienyl, C5H5"}, "face": "TiN(100)", "about": "Part of a network of reactions for the thermal atomic layer deposition of TiN on itself. The slab was cut from the crystal at rev-vdW-DF2's lattice (a = 4.230 Å), and is 6.4 Å thick, with its lowest 50% of atoms held and N and Ti outermost. In rev-vdW-DF2 it had the lowest surface energy of 6 endings with the film's own formula, of 6 low-index faces that aren't polar, each in its smallest cell. In rev-vdW-DF2's tests of this slab with Cl, CO and an adatom, a finer k-mesh than the energies' moved an energy of adsorption by up to 0.03 eV (1.4%), a wider cell (where the site was the same) by 0.010 eV (0.5%), and more held layers by 0.12 eV (6.2%), where the percentages are of those energies' mean size. Its low work function can bring the program's warning of density in the vacuum, but 7.5 Å more vacuum moved the energies of NH₃, NH₂ and Br by under 0.001 eV (0.1% of their binding). Vibrations are taken on a rigid slab, so by the reduced mass the stretch of a bond to one of its N, other than H's, can be a quarter or more too low.", "method": "Plane-wave PAW DFT. rev-vdW-DF2 made the structures and vibrations, from starts that learned potentials proposed, and r²SCAN+rVV10, optB88-vdW and RPBE are single points on those structures. optB88-vdW is close kin to rev-vdW-DF2, so their agreement shows little, and RPBE has no dispersion, so it binds large fragments too weakly. A star marks what is adsorbed. Each fragment is alone in its cell on a clean face, where a film that grows is crowded and rough. Energies are electronic, with no zero-point energy unless they say so. The slab is Ti48N48, with its lowest 48 atoms held, in a cell of 1.07 nm² by 25 Å, with a dipole correction. Its k-mesh is 2×2 shifted for structures and 3×3 for energies, which are extrapolated from a Gaussian smearing of 0.2 eV. Each energy had a search for lower electronic states. rev-vdW-DF2's also tested for a magnet, and the other methods have spin only where it found one. Free molecules and solids were relaxed in rev-vdW-DF2 too, in cells and meshes of their own, and each method has one cutoff for them and the slab. Atoms count as bonded within 1.22 times the sum of their covalent radii plus 0.1 Å, and hollows of different stacking aren't told apart. Wavenumbers are with the slab held still, so by the reduced mass the stretch of a bond to one of its atoms is too low, by up to about half where that atom is much the lighter.", "search": "The learned potential PET-MAD relaxed 112 starts, which were made by docking it at random sites. It then tried 96 changes to the lowest. Another learned potential relaxed 144 more starts. DFT relaxed 2 of the proposed structures.", "known_errors": ["Against 9 binding energies of H, O and small molecules on Ru, Rh and Ir, derived from measurements, the mean absolute error was 0.33 eV (29% of the mean size) in rev-vdW-DF2, 0.49 (43%) in r²SCAN+rVV10, 0.33 (29%) in optB88-vdW and 0.29 (25%) in RPBE. In rev-vdW-DF2, all of them were too strong. RPBE's error is mostly that of NH₃ and two alkanes, which it binds too weakly or not at all. In rev-vdW-DF2, 7 differences between them of over 0.2 eV (0.61 on average) were 25% off, and 100% had the right sign. So rev-vdW-DF2 missed our pass mark (0.2 eV and 25%, with differences under 50% off and 85% right in sign). Trends between faces are barely tested. No measured case had a halogen, a precursor or a large ligand, or was on Mo or a compound.", "In all 26 whole reactions that were checked against tabulated enthalpies (of metal halides, carbonyls and RuO₄), all four methods put the way from the gaseous precursor to the film too far uphill, by a mean 1.6 to 1.9 eV a molecule (47% to 57% of the mean size). Their spread doesn't show this error, and how it's shared among the steps is unknown.", "A random 75 early fragments were searched again, about three times as hard and from another seed. In rev-vdW-DF2 that found a state over 0.1 eV lower (3% of a mean formation energy) in 6 of them, by at most 0.8 eV. The larger ones among them had had about 50 to 65 starts on PET-MAD, where later ones have 112."], "first_starts_that_became_something_else_on_PET-MAD": {"TiH(cyclo[CCHCHCHCH])(NH2)*": 1, "Ti(cyclo[CHCHCHCHCHNH2])*": 1}, "formation_energy_eV": {"reaction": "Ti(solid) + 5 CH4(g) + NH3(g) → Ti(NH2)(Cp)* + 8 H2(g)", "rev-vdW-DF2": 3.18, "r²SCAN+rVV10": 3.57, "optB88-vdW": 2.96, "RPBE": 5.17, "range": "2.21 eV, 59% of their mean size (0.61 eV without RPBE)", "signs": "agree"}, "in_rev-vdW-DF2": {"bonded": "Ti to 1 N and 4 Ti; N to 1 Ti", "bonds_to_the_slab_Å": {"Ti1–N(s)": [1.94], "Ti1–Ti(s)": [2.9, 2.99, 3.0, 3.02], "N12–Ti(s)": [2.18]}, "own_bonds_Å": {"Ti1–C2": 2.35, "Ti1–C4": 2.31, "C2–C4": 1.44, "Ti1–C6": 2.35, "C4–C6": 1.44, "Ti1–C8": 2.42, "C6–C8": 1.42, "Ti1–C10": 2.42, "C2–C10": 1.42, "C8–C10": 1.42, "Ti1–N12": 2.04}, "bader_charge_e": 0.06, "bader_charges_e": {"Ti1": 1.32, "C2": -0.16, "C4": -0.27, "C6": -0.16, "C8": -0.13, "C10": -0.13, "N12": -1.26}, "work_function_eV": {"clean": 3.17, "with_it": 3.15}, "d_band_centre_of_the_bonded_atoms_when_clean_eV": 0.79, "largest_move_of_a_slab_atom_Å": 0.14, "wavenumbers_cm-1": "47 82 84 117 134 142 207 286 327 339 398 428 518 580 592 594 616 746 754 788 815 824 871 876 984 987 1036 1050 1103 1232 1331 1353 1407 1416 1453 3019 3119 3131 3148 3151 3352 3436", "poses_and_their_eV_above_it_on_the_structures_mesh": [["Ti to 1 N and 4 Ti; N to 1 Ti", 0.0], ["Ti to 1 N and 4 Ti; C to 1 Ti (×2); C to 1 N; N to 1 Ti", 1.86]], "structure_Å": "Ti1 0.00 0.00 1.94; C2 -1.33 -1.44 3.24; H3 -1.38 -2.51 3.04; C4 -2.16 -0.43 2.65; H5 -3.06 -0.62 2.05; C6 -1.79 0.83 3.22; H7 -2.26 1.79 3.00; C8 -0.77 0.59 4.16; H9 -0.24 1.35 4.74; C10 -0.48 -0.80 4.17; H11 0.30 -1.28 4.76; N12 1.99 0.39 2.16; H13 2.56 -0.34 2.59; H14 2.24 1.29 2.60; Ti(s) -2.18 -0.44 -0.10; Ti(s) -0.47 2.15 -0.08; Ti(s) 2.10 0.41 -0.02; Ti(s) 0.39 -2.18 -0.09; N(s) -0.04 -0.02 0.01"}, "run_times": ["a search for a fragment's poses with the learned potential PET-MAD (110 atoms): 679 s on 16 vCPUs (AMD EPYC).", "relaxations with a learned potential, and not DFT (110 atoms): 20 s on one shared H100.", "rev-vdW-DF2 relaxation of a slab, 3 runs (96 to 110 atoms): 72 to 589 s each on 16 vCPUs (AMD EPYC, Intel Xeon).", "rev-vdW-DF2 single point on a slab, with a search for lower electronic states, 3 runs (96 to 110 atoms): 53 to 375 s each on 16 vCPUs (AMD EPYC, Intel Xeon).", "r²SCAN+rVV10 single point on a slab, with a search for lower electronic states, 2 runs (96 to 110 atoms): 141 to 224 s each on 16 vCPUs (AMD EPYC).", "optB88-vdW single point on a slab, with a search for lower electronic states, 2 runs (96 to 110 atoms): 53 to 81 s each on 16 vCPUs (AMD EPYC, Intel Xeon).", "RPBE single point on a slab, with a search for lower electronic states, 2 runs (96 to 110 atoms): 48 to 125 s each on 16 vCPUs (AMD EPYC, Intel Xeon).", "rev-vdW-DF2 force constants of an adsorbate by finite differences in the DFT code, 3 runs (110 atoms): 590 to 859 s each on 16 vCPUs (AMD EPYC, Intel Xeon)."]}